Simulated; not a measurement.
{"formula": "ScTi2Co9", "space_group": "R-3m", "property": "magnetic ground state among collinear orders", "method": {"name": "r²SCAN", "program": "dft", "known_error": "On metals of V to Ni other than oxides and halides in our tests, it told rightly whether a magnet has a net moment or is an antiferromagnet in 82 of 96, made strong magnets' net moments 14% too large on average, and gave moments to 13 of 22 that have no magnetic order. Its competing phases and elements may have used any of our builds. Put on one zero, their energies agreed within 0.13 meV per atom in nine of ten, but about one magnetic run in fifty ended in another state."}, "notes": ["The moments are spins alone, and a site's is that within a sphere whose radius is about 0.4 of its atom's shortest bond.", "A label such as Co1 counts that element's sites, in the structure's order.", "Moments that are too large can reverse the polarisation's sign, as they do in iron.", "r²SCAN puts the magnetic metals Cr, Fe and Co too low in energy beside many of their compounds, so one that has been made can seem unstable, most of all where that element is among its competing phases.", "In our tests r²SCAN made most magnetic metals' net moments too large, a few by over half. A weak moment can be several times too large, and even a large one may not be real."], "caution": "Some of these results are doubtful; see the notes after them.", "values": {"magnetic_order": "ferrimagnetic", "kind_of_order_is_decided_in_this_method": true, "net_moment_μB_per_formula_unit": 11.2, "magnetisation_T": 0.86, "site_moments_μB": {"Sc": -0.34, "Ti": -0.86, "Co1": 1.68, "Co2": 1.78, "Co3": 1.66}, "spin_polarisation_at_fermi_level_percent": -49, "list_of_orders": [{"order": "the ground state's order (spins opposed in none of the Co3–Co3 pairs at 2.32 Å, none of the Co1–Co3 pairs at 2.35 Å, none of the Co2–Co3 pairs at 2.44 Å and all of the Co3–Ti pairs at 2.71 Å)", "energy_meV_per_magnetic_atom": 0}, {"order": "spins opposed in none of the Co3–Co3 pairs at 2.32 Å, none of the Co1–Co3 pairs at 2.35 Å, all of the Co2–Co3 pairs at 2.44 Å and all of the Co3–Ti pairs at 2.71 Å", "energy_meV_per_magnetic_atom": 86}, {"order": "spins opposed in none of the Co3–Co3 pairs at 2.32 Å, half of the Co1–Co3 pairs at 2.35 Å, half of the Co2–Co3 pairs at 2.44 Å and all of the Co3–Ti pairs at 2.71 Å (0.2 to 0.6 μB on Ti)", "energy_meV_per_magnetic_atom": 102}]}, "structure": {"cell": {"a": 4.755, "c": 23.146}, "sites": [["Sc", "3a", 0, 0, 0], ["Ti", "6c", 0, 0, 0.1418], ["Co", "3b", 0, 0, 0.5], ["Co", "6c", 0, 0, 0.3352], ["Co", "18h", 0.1633, 0.8367, 0.2478]], "relaxed_in": "r²SCAN", "starting_structure": "a calculated one from the Alexandria database"}, "ground_state": {"method": "r²SCAN", "program": "dft", "energy_above_hull_meV_per_atom": 40}, "notes_on_the_results": {"notes": ["By their coarse meshes of k-points, the list's energies can be several meV off.", "The polarisation is averaged over about 0.1 eV, and is negative since it favours the minority spin.", "This is the lowest state found from 84 collinear starts. The list's distances and energies, per Co, are from rougher runs with fewer k-points, on the structure relaxed from parallel spins. Some spins of a parallel start turned over by themselves, so there is no relaxed parallel state to compare with. The list leaves out further states, from +120 up.", "In its magnetic order, a distortion strains the crystal by up to 0.9% and shifts atoms by up to 0.01 Å, which is averaged out in the structure that is given."]}}